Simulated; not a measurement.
{"title": "A matched pair for the selective deposition of Ru: Ru(tmm)(CO)₃, with no inhibitor, on RuO₂(110) and on SiO₂", "precursor": "Ru(tmm)(CO)₃ [tricarbonyl(trimethylenemethane)ruthenium]", "co-reactant": "H₂ [hydrogen]", "series": ["Selective deposition: Ru(tmm)(CO)₃ [tricarbonyl(trimethylenemethane)ruthenium], with no inhibitor, on two surfaces. The first is each member in turn, and the second is amorphous SiO₂ with 4.1 OH per nm²", "Selective deposition: each precursor, with no inhibitor, on two surfaces. The first is bare RuO₂(110), and the second is amorphous SiO₂ with 4.1 OH per nm²"], "method": "Plane-wave PAW DFT, on periodic slabs. Learned potentials quenched any glass and proposed the poses and paths, and r²SCAN+rVV10 refined the lowest, so it gives the structures, bond lengths and charges. The other functionals' energies are single points on those structures, with hybrids only where the slab has a gap. A lower pose or path may exist, and only a few sorts of first reaction were searched.", "known_errors": "Such calculations failed our test of whether they predict a measured selectivity. A kinetic rule, which we fixed beforehand, turned their energies into a call of growth on one surface, on the other, or with no selectivity. It was right for 22 of 50 published cases (44%), where always saying “no selectivity” is right for 25. Of the 25 selective cases it got 6 and had 3 backwards, and it called 9 of the other 25 selective. Where all the functionals agreed it was right for 19 of 38. On 24 further cases it got 11, as does that same guess. This tests the slabs, the energies and that rule together, and says nothing of any one energy's accuracy. The simpler comparisons of rates that are given here weren't tested themselves, and neither they nor the methods' agreement should be read as a forecast of whether or where a film grows. Each surface is one small, ideal patch, which is taken to stay as it is. A rate is that of the most reactive site that was found, however scarce, so a face with few such sites can seem as reactive as one with many. Steps, grain boundaries, dirt, later reactions, the precursor's decomposition in the gas and the growth of nuclei are left out, so a ratio of first steps' rates isn't a film's selectivity. This method's transition states missed our check against measurements: r²SCAN+rVV10 put 18 of 19, mostly of small molecules on silicon and metals, lower against the gas than experiments do, and was off by 0.38 eV on average (76% of their mean size, or 3.7 decades in a rate at 250 °C), and rev-vdW-DF2 by 0.30 eV (59%). A second check judged r²SCAN+rVV10's mean errors by pass marks that we fixed beforehand. Its measurements are mostly of small molecules, and its desorptions mostly of weakly bound ones, near 200 K. The 55 free-energy barriers to desorption from metals were 22% off, mostly too high, which passes, but is no better than guessing one value for all (rev-vdW-DF2 was 30% off, mostly too low, and misses). Without Au and Ag r²SCAN+rVV10's error is 32%, which would miss. The 31 on bare oxides and graphite were 18% off, which passes (rev-vdW-DF2 was 29% off, and misses). The 20 prefactors of desorption were 1.5 decades off, mostly too high, which only just passes, but is no better than guessing one value for all. The 16 free-energy barriers to a first reaction on metals were 26% off, mostly too low, which misses (rev-vdW-DF2 was 26% off, mostly too low, and misses). The 14 free-energy barriers to a layer's decomposition on metals were 51% off, mostly too high, which misses, and is no better than guessing one value for all (rev-vdW-DF2 was 50% off, and misses). The worst was four times too high, in a perfect layer that left its fragments no free site, and 3 more layers gave no value. The 10 chances that a precursor reacts at a collision were 4.2 decades off, too high in 8, which misses, and is no better than guessing one value for all (rev-vdW-DF2 was 4.0 decades off, too high in 8, and misses). About half of those references are our estimates from the dose that saturates a face, whereas the calculation is for its best site. The 12 chances that H₂ or CH₄ reacts at a collision with a metal were 1.6 decades off, too high in 12, which passes (rev-vdW-DF2 was 1.0 decades off, too high in 10, and passes). The 43 full layers' densities were 27% off, which misses. On metals the outcome was right for 42 of 43 molecules that react on heating, and 18 of 27 that leave whole, which misses. Another 5 of its slowest cases hadn't ended. No rate was checked for a precursor of Mo, Ru or Hf, on a native oxide, or for any precursor on a layer. The SiO₂ slab isn't in its lowest form. The values here count from the slab as it was prepared, unless they say otherwise.", "definitions": "Energies are electronic ones, in eV, with no zero-point term. A binding energy, a top and a reaction energy count from the surface and the molecule apart, and are negative where they lie lower. A reaction's top is its highest saddle, or what stands in for one, and its products may lie higher still. Its barrier is that top above the whole molecule's bound state, as it's given. No barrier was searched between that state and the gas or a path's start, so the desorption barrier is taken as the binding's size. A reaction's values are those of the site where its path was followed, and its product may lie lower at another. A table of the fastest reaction's rates takes each method's own fastest at each temperature. A star marks what is bound to the surface, and ·H a molecule or ligand that has taken up a hydrogen.", "rates": {"about": "Rates are by transition-state theory, from each named method's energies on r²SCAN+rVV10's structures, with a value for each temperature. The spread is the range of the methods' logarithms. rev-vdW-DF2 and optB88-vdW are close kin, so their agreement shows little. Gases are ideal, with their translation, rigid rotation, symmetry number and spin. Calculated vibrations are r²SCAN+rVV10's harmonic ones, of the whole molecule and of the surface's light atoms that it engages. A small imaginary one counts as real, and any under 50 cm⁻¹ is raised to that. Estimated vibrations come from a rule of ours, which turns a gas's rigid motions into soft vibrations and is fitted to calculated ones, so their prefactors are only typical ones. On 919 calculated states, most of them outside that fit, it misses the free energy's thermal part by 12% on average (about 13-fold in a rate at 280 °C), and by far more with bulky ligands, so it's shifted to match a like calculated state where there is one. Where H₂ meets a precursor's fragment, the estimate for a top or an added product is instead the median of the like calculated ones, which misses those by 7% on average. Every site is taken to cover 0.2 nm², to match the calculated one, to ignore its neighbours and to trap each molecule that strikes it while it's empty. Desorption follows from that by detailed balance. “At once” marks a constant over kT/h, about 10¹³ s⁻¹, where this theory fails and no spread is given. A reaction's rate is how fast an unreacted site is converted for good, if that were its only reaction. A product can fall back until its by-product leaves, or until a further step uses it up, which is assumed to take a second. Only the time that a site spends unreacted is counted, so a rate can exceed that step's. The rate includes the wait for a molecule, so it can't exceed the collisions, and methods that all reach that limit may still differ on the barrier. Tunnelling, other conformers and a weakly bound molecule's free gliding are left out, so the spread isn't the whole error. These are single steps on an ideal face, and not rates of growth.", "celsius": [150, 250, 350], "pressures_Pa": {"precursor": 10, "co-reactant": 100}}, "surfaces": {"RuO₂(110)": {"is": "bare RuO₂(110)", "note": "This slab's lowest state is magnetic in r²SCAN+rVV10, and more weakly so in RPBE, which wasn't checked against a measurement.", "work_function_eV": {"r²SCAN+rVV10": 5.67}}, "SiO₂": {"is": "amorphous SiO₂ with 4.1 OH per nm²", "note": "This is one patch of 1.5 nm² of one glass, whose sites differ from each other and from other patches'. It has strained small rings, and hollows about 5 Å deep.", "its_form_here": "These are the values of another form of the surface, 0.02 eV below the prepared one in r²SCAN+rVV10, to which it relaxed once a molecule was taken off.", "slab's_band_edges_from_the_vacuum_eV": {"r²SCAN+rVV10": {"highest_filled": -7.92, "lowest_empty": -1.73}, "HSE06-D3(BJ)": {"highest_filled": -8.86, "lowest_empty": -1.55}}}}, "precursor_on_the_clean_surfaces": {"RuO₂(110)": {"doubts": ["Some of these results are doubtful; see the notes after them."], "whole_molecule": {"held_by": "2 bonds between its O and the face's Ru", "shortest_distances_Å": {"its O to the face's Ru": 2.31}, "bader_charge_of_the_bound_molecule_e": 0.1, "binding_energy_eV": {"r²SCAN+rVV10": -1.43, "rev-vdW-DF2": -1.18, "optB88-vdW": -1.42, "spread": "0.25 eV (17%)"}, "vibrations": "calculated", "desorption": {"log10_prefactor_per_second_at_250_C": 18.5, "log10_rate_constant_per_second": {"r²SCAN+rVV10": [2.8, 5.8, 7.8], "rev-vdW-DF2": [5.7, 8.2, 9.8], "optB88-vdW": [2.9, 5.9, 7.9], "spread": [2.9, 2.4, 2.0]}}}, "fastest_reaction_by_r²SCAN+rVV10_at_250_C": {"equation": "Ru(tmm)(CO)₃ → Ru(tmm)(CO)₂* + CO*", "doubts": ["Some of these results are doubtful; see the notes after them."], "sort": "scission of its Ru–CO bond", "lengths_at_its_top_Å": {"Ru–C, parting": 1.93}, "bader_charge_of_the_gas's_atoms_at_its_end_e": 0.45, "barrier_eV": {"r²SCAN+rVV10": 0.89, "rev-vdW-DF2": 0.83, "optB88-vdW": 0.79, "spread": "0.10 eV (11%)"}, "top_eV": {"r²SCAN+rVV10": -0.54, "rev-vdW-DF2": -0.35, "optB88-vdW": -0.62, "spread": "0.27 eV (50%)"}, "reaction_energy_eV": {"r²SCAN+rVV10": -2.46, "rev-vdW-DF2": -2.28, "optB88-vdW": -2.56, "spread": "0.28 eV (11%)"}, "vibrations": "calculated and estimated", "log10_prefactor_per_second_at_250_C": 12.9, "notes_on_the_results": {"doubts": ["Its saddle is very loose, or another motion's.", "Its reaction energy is that of a lower form of the product, to which no way was calculated."]}}, "log10_rate_of_the_fastest_reaction_per_site_per_second": {"r²SCAN+rVV10": [2.6, 2.9, 2.2], "rev-vdW-DF2": [1.8, 1.1, 0.7], "optB88-vdW": [3.6, 3.6, 2.9], "spread": [1.8, 2.5, 2.2]}, "other_reactions": [{"equation": "Ru(tmm)(CO)₃ → C₇H₅O₃Ru* + H*, by C–H scission", "r²SCAN+rVV10": {"top_eV": -0.78, "reaction_energy_eV": -1.36}, "notes_on_the_results": {"doubts": ["At 250 °C its product mostly falls back."]}}, {"equation": "Ru(tmm)(CO)₃ → RuC₇H₆O₃*, with new covalent bonds", "r²SCAN+rVV10": {"top_eV": -0.17, "reaction_energy_eV": -2.83}}], "notes_on_the_results": {"doubts": ["The lowest pose, at -1.75 eV in r²SCAN+rVV10, has one of the molecule's own bonds open. It isn't taken as the bound molecule, as a reaction's path opens such a bond on its way. That can be easy, and a molecule that settles in that pose is held more firmly, and may face higher barriers, than is given."]}}, "SiO₂": {"cell": "1.45 nm², 101 atoms before the gas, 1×1 k-points and 540 eV", "whole_molecule": {"held_by": "1 hydrogen bond between its O and the face's H", "shortest_distances_Å": {"its O to the face's H": 2.04}, "bader_charge_of_the_bound_molecule_e": 0.04, "binding_energy_eV": {"rev-vdW-DF2": -0.73, "optB88-vdW": -1.06, "HSE06-D3(BJ)": -0.93, "ωB97M-V": -0.89}, "vibrations": "calculated", "desorption": {"log10_prefactor_per_second_at_250_C": 17.6, "log10_rate_constant_per_second": {"r²SCAN+rVV10": [8.8, 10.5, 11.6], "rev-vdW-DF2": [10.3, 11.7, 12.7], "optB88-vdW": [6.3, 8.5, 9.9], "HSE06-D3(BJ)": [7.9, 9.8, 11.0], "ωB97M-V": [8.4, 10.2, 11.4], "spread": [4.0, 3.2, 2.8]}}}, "fastest_reaction_by_r²SCAN+rVV10_at_250_C": {"equation": "O–H* + Ru(tmm)(CO)₃ → O–Ru(CO)₃(tmm·H)*", "doubts": ["Some of these results are doubtful; see the notes after them."], "sort": "addition of the face's O–H to its tmm ligand and its Ru", "lengths_at_its_top_Å": {"O–H, parting": 1.51, "H–C, forming": 1.3, "Ru–O, forming": 3.41}, "bader_charge_of_the_gas's_atoms_at_its_end_e": 0.73, "barrier_eV": {"r²SCAN+rVV10": 1.03, "rev-vdW-DF2": 0.96, "optB88-vdW": 0.96, "HSE06-D3(BJ)": 1.05, "ωB97M-V": 1.02, "spread": "0.09 eV (9%)"}, "top_eV": {"r²SCAN+rVV10": 0.17, "rev-vdW-DF2": 0.24, "optB88-vdW": -0.1, "HSE06-D3(BJ)": 0.12, "ωB97M-V": 0.13, "spread": "0.34 eV (200%)"}, "reaction_energy_eV": {"r²SCAN+rVV10": -1.23, "rev-vdW-DF2": -1.05, "optB88-vdW": -1.39, "HSE06-D3(BJ)": -1.19, "ωB97M-V": -1.33, "spread": "0.34 eV (28%)"}, "vibrations": "calculated", "log10_prefactor_per_second_at_250_C": 12.0, "notes_on_the_results": {"doubts": ["By r²SCAN+rVV10 at 250 °C its product mostly falls back, so its rate rests on the assumed further step, and would be higher if that is quicker.", "Its reaction energy is that of a lower form of the product, to which no way was calculated."]}}, "log10_rate_of_the_fastest_reaction_per_site_per_second": {"r²SCAN+rVV10": [-3.4, -3.8, -5.5], "rev-vdW-DF2": [-4.3, -5.5, -6.9], "optB88-vdW": [-0.3, -2.2, -4.2], "HSE06-D3(BJ)": [-2.8, -4.1, -5.8], "ωB97M-V": [-3.0, -3.0]}, "other_reactions": [{"equation": "Ru(tmm)(CO)₃ → Ru(tmm)(CO)₂* + CO", "doubts": ["Some of these results are doubtful; see the notes after them."], "r²SCAN+rVV10": {"top_eV": 1.03, "reaction_energy_with_the_by_product_in_the_gas_eV": 0.93}, "notes_on_the_results": {"doubts": ["Its saddle is very loose, or another motion's."]}}]}}, "co_reactant_on_the_clean_surface": {"RuO₂(110)": {"whole_molecule": {"held_by": "no bond or hydrogen bond, going by distances", "shortest_distances_Å": {"its H to the face's Ru": 1.93}, "its_most_stretched_bond": "H–H, by 6%", "bader_charge_of_the_bound_molecule_e": 0.06, "binding_energy_eV": {"r²SCAN+rVV10": -0.49, "rev-vdW-DF2": -0.5, "optB88-vdW": -0.48, "spread": "0.02 eV (4%)"}, "vibrations": "calculated", "desorption": {"log10_prefactor_per_second_at_250_C": 15.1, "log10_rate_constant_per_second": {"r²SCAN+rVV10": [10.6, 11.4, 12.0], "rev-vdW-DF2": [10.5, 11.4, 11.9], "optB88-vdW": [10.6, 11.5, 12.0], "spread": [0.1, 0.1, 0.1]}}}, "fastest_reaction_by_r²SCAN+rVV10_at_250_C": {"equation": "H₂ → H* + H*", "doubts": ["Some of these results are doubtful; see the notes after them."], "sort": "scission of its H–H bond", "lengths_at_its_top_Å": {"H–H, parting": 0.91, "H–O, forming": 1.47}, "bader_charge_of_the_gas's_atoms_at_its_end_e": 0.38, "barrier_eV": {"r²SCAN+rVV10": 0.37, "rev-vdW-DF2": 0.34, "optB88-vdW": 0.38, "spread": "0.04 eV (11%)"}, "top_eV": {"r²SCAN+rVV10": -0.12, "rev-vdW-DF2": -0.16, "optB88-vdW": -0.11, "spread": "0.05 eV (42%)"}, "reaction_energy_eV": {"r²SCAN+rVV10": -1.1, "rev-vdW-DF2": -0.95, "optB88-vdW": -0.93, "spread": "0.17 eV (15%)"}, "vibrations": "calculated", "log10_prefactor_per_second_at_250_C": 12.4, "notes_on_the_results": {"doubts": ["By r²SCAN+rVV10 at 250 °C its product mostly falls back, so its rate rests on the assumed further step, and would be higher if that is quicker."]}}, "log10_rate_of_the_fastest_reaction_per_site_per_second": {"r²SCAN+rVV10": [1.8, -0.3, -1.8], "rev-vdW-DF2": [0.1, -1.7, -3.0], "optB88-vdW": [-0.1, -1.9, -3.1], "spread": [1.9, 1.6, 1.3]}}}, "comparison": {"about": "These are calculated steps on ideal slabs, and no forecast of whether or where a film grows, even where the methods agree. A rule that we built on such steps called 22 of 50 published cases of selective deposition rightly (44%), where always saying “no selectivity” gets 25. What follows comes from the same states as the rates above. The precursor's uptake is how often an empty site gains it for at least a second. Where the bound molecule stays that long, every collision is assumed to count, less any that a calculated saddle before that state turns back. Otherwise it's the collisions times the chance of its likeliest reaction that leaves its central atom there. It has a range where a product can fall back or carry that atom off, or where the whole molecule, if it ignored its neighbours, would fill most sites but leaves within a second, as the further step that uses that state up takes a second or no time. Where r²SCAN+rVV10 has a by-product leave within that second, its calculated exit is the further step, and gives no range.", "log10_of_the_precursor's_uptake_on_RuO₂(110)_over_that_on_SiO₂": {"r²SCAN+rVV10": [7.2, "6.7 to 8.0", "5.1 to 9.6"], "rev-vdW-DF2": ["6.0 to 8.5", "4.9 to 9.6", "4.1 to 10.9"], "optB88-vdW": [4.4, "4.1 to 5.8", "3.5 to 8.3"], "spread": [4.1, 3.8, 2.6]}, "at_250_C": "By r²SCAN+rVV10, on RuO₂(110) the precursor is taken up by reacting (Ru(tmm)(CO)₃ → Ru(tmm)(CO)₂* + CO*), at about 10^3 s⁻¹, or at about 10^4 s⁻¹ if the product of another path (Ru(tmm)(CO)₃ → C₇H₅O₃Ru* + H*, by C–H scission), which can fall back, is used up at once. On RuO₂(110) that reaction may have an easier way than the one that is given, so the rate may be too low. On SiO₂ the precursor is taken up by reacting (O–H* + Ru(tmm)(CO)₃ → O–Ru(CO)₃(tmm·H)*), at about 10^-4 s⁻¹. Its calculated uptake is at least tenfold faster on RuO₂(110) by all 3 methods."}, "run_times": {"about": "Measured hours of all the calculations that this pair draws on, most of which other records share. A card is a GPU.", "programs": ["dft", "dft", "PET-MAD-S 1.6.0", "PET-OMat-S 1.0.0", "dft-python", "simple-dftd3 1.7"], "r²SCAN+rVV10": {"core_hours": 2143.3, "card_hours": 0.11}, "rev-vdW-DF2": {"core_hours": 116.29}, "optB88-vdW": {"core_hours": 105.58}, "HSE06-D3(BJ)": {"core_hours": 5.19, "card_hours": 0.09}, "ωB97M-V": {"core_hours": 29.33, "card_hours": 0.23}, "searches, and other runs": {"core_hours": 457.84, "card_hours": 0.19}}}